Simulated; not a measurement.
{"formula": "Rb3DyY2Se6", "space_group": "C2/m", "property": "relaxed structure and formation energy", "method": {"name": "r²SCAN+rVV10", "program": "our DFT code"}, "notes": ["A learned potential took the relaxation's first steps, and DFT finished it. No distortion of lower symmetry was looked for, except any that an order of spins or orbitals brings, so the crystal may be unstable against one.", "The hull is built from a list of measured and predicted phases of these elements, in the same method. Most of those were relaxed by a learned potential and then loosely by DFT, which in a few left the potential's cell as it was.", "A label such as Rb1 counts that element's sites, in the structure's order.", "The formation energy is relative to bcc Rb, hcp Dy (taken without spin, though weak 5d moments would lower that metal by about 20 meV per atom in r²SCAN with 4f frozen), hcp Y (ferromagnetic in r²SCAN+rVV10, unlike the real metal; the moments lower that metal by about 40 meV per Y atom) and trigonal Se.", "Our list of phases has no other structure of this formula, so none was compared.", "Dy is calculated as trivalent, with its 4f electrons held in the core, so their moment and levels are left out. Its PAW file is pslibrary's, regenerated with an added f projector that was set by agreement with VASP.", "Holding 4f in the core leaves false steps in formation energy from one lanthanide to the next. The energy above the hull mostly cancels these steps. A frozen 4f shell overstates the lanthanides' contraction. In our r²SCAN tests against measured cells, insulators' volumes were typically 2% too large with Pr or Nd and 1 to 2% too small with Dy to Tm, against 0.5% too large with Y, La or Lu.", "The gap in r²SCAN+rVV10 is usually too narrow, but the 4f levels that are left out, above all Pr's and Tb's, can really lie inside a wide gap, and make the real one narrower still."], "values": {"formation_energy_eV_per_atom": -2.042, "energy_above_hull_meV_per_atom": 0, "band_gap_eV": 2.26, "gap_is_direct": false, "least_direct_gap_eV": 2.74, "density_g_per_cm3": 4.92, "volume_Å3_per_atom": 30.09, "magnetic_order_without_4f_moments": "none", "dimensions_of_bonding": 3, "is_polar": false, "nearest_neighbours_Å": {"Dy–Se": 2.88, "Y–Se": 2.88, "Rb–Se": 3.4}, "neighbours": {"Rb1": "6 Se at 3.40 Å [RbSe₆ octahedron, angles 76 to 104°]", "Rb2": "6 Se at 3.40 Å [RbSe₆ octahedron, angles 76 to 104°]", "Dy": "6 Se at 2.88 Å [DySe₆ octahedron, angles 87 to 93°]", "Y": "6 Se at 2.88 Å [YSe₆ octahedron, angles 86 to 93°]", "Se1": "1 Dy at 2.88 Å, 2 Y at 2.88 Å and 3 Rb at 3.40 Å", "Se2": "1 Dy at 2.88 Å, 2 Y at 2.88 Å and 3 Rb at 3.40 Å"}, "lowest_mixture_of_other_formulas": [{"formula": "RbYSe2", "space_group": "R-3m", "share_of_atoms": 0.667, "formation_energy_eV_per_atom": -2.043, "structure_is_by_analogy": true}, {"formula": "RbDySe2", "space_group": "R-3m", "share_of_atoms": 0.333, "formation_energy_eV_per_atom": -2.041, "structure_is_by_analogy": true}], "energy_above_that_mixture_meV_per_atom": 0}, "structure": {"cell": {"a": 7.268, "b": 12.587, "c": 8.258, "beta": 107.06}, "sites": [["Rb", "2a", 0, 0, 0], ["Rb", "4g", 0, 0.3332, 0], ["Dy", "2d", 0, 0.5, 0.5], ["Y", "4h", 0, 0.1667, 0.5], ["Se", "4i", 0.2332, 0, 0.6976], ["Se", "8j", 0.2322, 0.3337, 0.6976]], "relaxed_in": "r²SCAN+rVV10", "before_relaxation": {"source": "a calculated one from the Alexandria database", "space_group": "C2/m", "cell": {"a": 7.349, "b": 12.73, "c": 8.362, "beta": 107.04}, "sites": [["Rb", "2a", 0, 0, 0], ["Rb", "4g", 0, 0.3331, 0], ["Dy", "2d", 0, 0.5, 0.5], ["Y", "4h", 0, 0.1666, 0.5], ["Se", "4i", 0.2325, 0, 0.6959], ["Se", "8j", 0.2317, 0.3336, 0.6958]]}}, "notes_on_the_results": {"notes": ["Through its 6 Se, Dy shares edges with 6 Y. Through its 6 Se, Y shares edges with 3 Dy and 3 Y. That count leaves out Rb.", "No moments survive from a start with parallel spins.", "The band gap is indirect, from Γ to the zone-boundary point k = (0, 1, 0). The least direct gap lies at a point near k = (0, 0.89, 0). Here k is in the reciprocal axes of the conventional cell."], "on_the_method": {"known_error": "On compounds with a large volume per atom in our tests, it missed measured formation enthalpies by 0.06 eV per atom and volumes by 1.7% on average. Its competing phases and elements may have used any of our builds. Put on one zero, their energies agreed within 0.13 meV per atom in nine of ten, but about one magnetic run in fifty ended in another state."}}, "run_times": {"relaxation_and_ground_state": ["The learned potential PET-OMat, first guess at the structure, which DFT may not use (12 atoms): 12 s on 4 vCPUs (AMD EPYC).", "Our DFT code, r²SCAN+rVV10 single point (12 atoms, 30 k-points, spin-polarised): 30 s on 4 vCPUs (Intel Xeon).", "Our DFT code, r²SCAN+rVV10 single point (12 atoms, 5×5×5 k-mesh): 15 s on 16 vCPUs (Intel Xeon).", "Our DFT code, r²SCAN+rVV10 relaxation (12 atoms, 30 k-points, 5 steps): 11 s on 16 vCPUs (Intel Xeon).", "Our DFT code, r²SCAN+rVV10 single point with band energies, 3 runs (12 atoms, 24 k-points): from 10 s (bands at 61 k-points) to 13 s (bands at 52 k-points) on 16 vCPUs (Intel Xeon), summing to 35 s.", "Together these used 19 vCPU-minutes."]}}